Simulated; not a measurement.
{"reaction": "BF3(OH2) → BF3 + H2O", "what": "Loss of OH2 from aquatrifluoroboron as a neutral molecule, in the gas", "ligands": {"OH2": "aqua"}, "about": "Each species is calculated as one uncharged molecule in vacuum, in its lowest form found, whatever its form in a real solid, liquid or vapour. Molecules are chosen to fill series, and some have never been made.", "series": ["Loss of OH2 from MF3(OH2) as a neutral molecule, in the gas", "Loss of L from BF3L as a neutral molecule, in the gas", "Loss of OH2 from B(OH2)Z3 as a neutral molecule, in the gas"], "method": {"program": "The DFT code, in Gaussian basis sets, with all electrons and scalar relativity (X2C).", "structures": "Shapes, conformers and spins were searched with the learned potential OrbMol-v2. The lowest few of each spin were then relaxed in PBE0-D3(BJ), which also gave the harmonic vibrations. That used x2c-TZVPPall on C and H, and the energies' basis on other atoms.", "energies": "Single points on those structures, each with a search for lower electronic states, in x2c-TZVPPall (quadruple zeta from K on) with added diffuse functions, and with no counterpoise correction. Open shells are unrestricted, and so is a singlet where that lowers it. Each species has the spin that is lowest in ωB97M-V, which is the main method. ωB97M(2) is a double hybrid.", "CCSD(T)": "On restricted Hartree–Fock orbitals, in x2c-TZVPPall, plus MP2's change on going to x2c-QZVPPall with added diffuse functions. Hf to Hg instead have cc-pwCVTZ-PP and cc-pwCVQZ-PP, with core potentials. The valence is correlated, with any shells just under it, and the rest is frozen. It isn't extrapolated to a complete basis.", "thermal_terms": "An ideal gas at 1 bar, of rigid rotors with PBE0-D3(BJ)'s unscaled harmonic vibrations. The entropy of modes under about 100 cm⁻¹ is damped by Grimme's formula. Only one conformer counts, so entropies and free energies of floppy molecules are rough. All the methods share these terms, and the spin–orbit shift.", "charges_and_bond_orders": "Intrinsic charges and spin populations come from the DFT code's own form of intrinsic atomic orbitals, and bond orders are Wiberg–Mayer indices in similar orbitals.", "spin_orbit_coupling": "Only degenerate radicals' first-order lowering is counted, from their PBE0 orbitals, or for a free atom from the DFT code's built-in PBE atom."}, "check_against_measurements": "On 25 measured binding enthalpies of neutral ligands (mostly CO on transition metals, and amines and ethers on group 13), ωB97M-V is off by a mean of 13 kJ/mol (12%), and misses the marks that were set beforehand. Its changes between like molecules are 52% off, and 23 of the 27 clear ones have the right sign. The other methods' mean errors are PBE0-D3(BJ) 14% (a miss), r²SCAN-D4 17% (a miss), ωB97M(2) 27% (a miss), CCSD(T) 9.9% on 18. CCSD(T)'s leaves out 2 cases with a free Cu atom or opposed spins, withheld by a rule made after this check showed that such values can be far off.", "check_of_the_search": "Of 139 random reactions that were searched again, with 2.5 times the effort and other random starts, 0 of 263 species and 2 of 32 saddles came out over 4 kJ/mol lower. The largest fall in a barrier was 41 kJ/mol (13%). The reaction enthalpies moved by a mean of 0.1 kJ/mol (0.04%). That leaves out 1 whose repeat hadn't ended.", "products_less_reactants": {"enthalpy_at_298_K_kJ_per_mol": {"ωB97M-V": 33.8, "PBE0-D3(BJ)": 33.0, "r²SCAN-D4": 36.8, "ωB97M(2)": 30.5, "CCSD(T)": 29.4}, "agreement": "The 5 values agree on its sign. They span 7 kJ/mol, or 22% of ωB97M-V's.", "its_parts_kJ_per_mol": {"ωB97M-V electronic energy": 40.4, "spin–orbit shift": 0.0, "PBE0-D3(BJ) zero-point energy": -10.1, "heating to 298 K": 3.4}, "PBE0-D3(BJ)_entropy_at_298_K_J_per_mol_K": 126, "ωB97M-V_Gibbs_energy_at_1_bar_kJ_per_mol": {"298 K": -4, "500 K": -30, "700 K": -55}, "D3(BJ)_dispersion's_part_of_PBE0's_value_kJ_per_mol": 3.5}, "the_broken_bond_in_PBE0-D3(BJ)": {"ligand": "OH2", "distances_Å": {"B–O": 1.777}, "bond_order": 0.41, "relaxed_force_constant_N_per_m": 41, "ligand's_intrinsic_charge_e": 0.27, "ligand's_Bader_charge_e": 0.08, "electronic_energy_to_part_the_unrelaxed_fragments_kJ_per_mol": 95, "their_relaxation_afterwards_kJ_per_mol": {"the rest": -55, "the ligand": -1}}, "ceilings_on_the_rate": {"method": "A rough ceiling, as no path was searched: the equilibrium constant, times the rate at which the two products would rejoin if every collision of hard spheres 5 Å across did so, and at most kT/h. A barrier to rejoining, a change of spin or the need to line up makes the real rate lower, perhaps by powers of ten. It's the forward rate alone, in the high-pressure limit, so a small molecule at a reactor's pressure can be far slower, and a surface far faster. The rates aren't checked against measurements, and an error of 10 kJ/mol changes one 8-fold at 300 °C. The methods share their entropies, whose error can be tenfold too, and isn't in the spread.", "200 °C": {"log10_of_the_rate_per_s": {"ωB97M-V": 12.9, "PBE0-D3(BJ)": 13.0, "r²SCAN-D4": 12.6, "ωB97M(2)": 13.0, "CCSD(T)": 13.0}, "spread_across_methods_in_powers_of_ten": 0.4, "at the cap that kT/h sets": ["ωB97M(2)", "CCSD(T)"], "in_ωB97M-V": {"set_by": "the products' parting", "ΔH_kJ_per_mol": 32, "log10_of_the_prefactor_of_exp(−ΔH/RT)_per_s": 16.5}}, "300 °C": "In every method it's at the cap that kT/h sets, 10^13.1 per s, so the energies don't limit it.", "400 °C": "In every method it's at the cap that kT/h sets, 10^13.1 per s, so the energies don't limit it."}, "species": [{"species": "BF3(OH2)", "name": "aquatrifluoroboron", "formula": "H2BF3O", "spin": "singlet", "starts_relaxed": {"by the learned potential": 40, "by DFT, until clearly higher": 4}, "in_PBE0-D3(BJ)": {"bonds_to_the_centre": [{"ligand": "F", "count": 2, "distances_Å": {"B–F": 1.352}, "bond_order": 0.86, "relaxed_force_constant_N_per_m": 502, "ligand's_intrinsic_charge_e": -0.41}, {"ligand": "F", "count": 1, "distances_Å": {"B–F": 1.337}, "bond_order": 0.89, "relaxed_force_constant_N_per_m": 579, "ligand's_intrinsic_charge_e": -0.4}, {"ligand": "OH2", "count": 1, "distances_Å": {"B–O": 1.777}, "bond_order": 0.41, "relaxed_force_constant_N_per_m": 41, "ligand's_intrinsic_charge_e": 0.27}], "angles_degrees": {"F–B–F": [116, 117], "F–B–O": [100, 103]}, "centre's_charge_e": {"intrinsic": 0.96, "Bader": 2.47}, "dipole_moment_D": 4.54, "highest_filled_level_eV": -10.91, "orbital_gap_eV": 9.9, "zero_point_energy_kJ_per_mol": 99.6, "entropy_at_298_K_J_per_mol_K": 317, "strongest_harmonic_infrared_bands_[cm⁻¹,km/mol]": [[606, 415], [860, 104], [1319, 399], [1346, 433], [3906, 165]], "atoms_Å": "B 0.000 0.000 0.000; F -0.402 -0.966 -0.857; F 1.146 -0.218 0.655; F -0.977 0.640 0.681; O 0.450 1.271 -1.158; H 0.277 0.946 -2.047; H -0.124 2.030 -1.010"}}, {"species": "BF3", "name": "boron trifluoride", "formula": "BF3", "spin": "singlet", "starts_relaxed": {"by the learned potential": 16, "by DFT, until clearly higher": 3}, "in_PBE0-D3(BJ)": {"bonds_to_the_centre": [{"ligand": "F", "count": 3, "distances_Å": {"B–F": 1.311}, "bond_order": 0.97, "relaxed_force_constant_N_per_m": 722, "ligand's_intrinsic_charge_e": -0.36}], "angles_degrees": {"F–B–F": [120]}, "centre's_charge_e": {"intrinsic": 1.07, "Bader": 2.48}, "dipole_moment_D": 0.0, "highest_filled_level_eV": -12.24, "orbital_gap_eV": 11.96, "zero_point_energy_kJ_per_mol": 32.9, "entropy_at_298_K_J_per_mol_K": 255, "strongest_harmonic_infrared_bands_[cm⁻¹,km/mol]": [[474, 25], [690, 97], [1481, 890]], "atoms_Å": "B 0.000 0.000 0.000; F -0.401 -1.175 -0.421; F -0.479 1.091 -0.547; F 0.880 0.084 0.968"}}, {"species": "H2O", "name": "water", "formula": "H2O", "smiles": "O", "spin": "singlet"}], "run_times": ["search over shapes, conformers and spins, with the learned potential OrbMol-v2, 3 runs (3 to 7 atoms): 10 to 39 s each on 4 vCPUs (AMD EPYC).", "PBE0-D3(BJ) relaxations and vibrations, in the DFT code, 3 runs (3 to 7 atoms): 7 to 84 s each on 4 vCPUs (AMD EPYC).", "single points in four functionals, with PBE0's charges and bond orders, in the DFT code, 3 runs (3 to 7 atoms): 11 to 33 s each on 4 vCPUs (AMD EPYC).", "CCSD(T) in a triple-zeta basis, and MP2 in a quadruple-zeta one, in the DFT code (7 atoms): 24 s on 8 vCPUs (AMD EPYC).", "CCSD(T) in a triple-zeta basis, and MP2 in a quadruple-zeta one, in the DFT code, 2 runs (3 to 4 atoms): 3 to 6 s each on 4 vCPUs (AMD EPYC).", "PBE0-D3(BJ) single points of the two unrelaxed fragments, in the DFT code (4 atoms): 7 s on 4 vCPUs (AMD EPYC)."]}